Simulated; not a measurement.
{"material": "WC on AlAs(110)", "family": "semiconductors under one contact", "design": {"semiconductor": "AlAs", "face": "(110)", "contact": "WC"}, "name": "WC on AlAs(110)", "semiconductor": "AlAs", "semiconductor_face": "(110)", "contact": "WC", "contact_structure": "WC type", "contact_space_group": "P-6m2", "spin": "none, so any magnetic order is left out", "terminating_element": null, "segregated_element": null, "method": "Periodic cells of alternating semiconductor and contact, each with two interfaces and its own orientation of the contact, which takes the strain. The learned potential PET-MAD chose each cell's endings and arrangement. Our DFT code then relaxed all but the semiconductor's middle in r²SCAN (PAW, 480 eV). A barrier joins r²SCAN's Fermi level to the bulk's HSE06 band edges through the electrostatic potential in that middle, with spin–orbit coupling in the valence edge. It and the interface energy are means of the cell's two interfaces. The interface energy is against the bulk semiconductor and the strained contact, whose strain energy is the learned potential's, at the chemical potentials given, which are in the middle of any range that is left free, and against the pure element for any added atoms. That with no reservoir has each cell at the potentials that favour it least, of those that the two crystals allow. A relaxation has settled once its forces are under 0.12 eV/Å and the next step promises under 0.03 eV, or once they are under 0.35 eV/Å and two steps have gained under 0.03 eV.", "check_against_measurements": {"summary": "The calculated electron barriers were compared with 84 published values, for cleanly laid metals and a few silicides on 16 semiconductors, and their difference between two semiconductors under one contact was 0.42 eV off (root mean square), or 0.38 eV without two partly finished cases. Diamond, SiC, GaN and ZnO were then set aside, as their barriers had been 0.6 to 1.2 eV off in separate checks of changing the contact, and on the other eleven it was 0.30 eV off, against 0.58 eV for predicting none, with barriers that were 0.16 eV too low on average, and nearly 0.4 eV on ZnS, ZnTe and CdTe. The difference between two contacts on one III–V crystal was worse than predicting none, and so was that between two nitrides or other such compounds on Si or Ge. On Ge, counting a later comparison, six of the seven contacts that were calculated under 0.35 eV measure 0.49 to 0.60. The ordered alloys, InAs, GaSb, AlSb, AlP, BP, BAs, BeTe, CdSe, the polar faces of CdS, compound contacts on any of these but Si and Ge, hole barriers, interface energies and the effect of changing the face are unchecked.", "properties": {"electron barrier": {"bar": "missed, with an error in a change of 0.42 eV, against a bar of 0.40 and 1.50 for predicting no change, once two partly finished cases are counted", "least_change_taken_as_resolved": "0.45 eV"}}, "failed": {"a barrier's change between two contacts on one III–V crystal": "an error in a change of 0.22 eV, against a bar of 0.40 and 0.17 for predicting no change", "a barrier's change between two nitrides or other such compounds on Si or Ge": "an error in a change of 0.36 eV, against a bar of 0.40 and 0.26 for predicting no change"}}, "notes": ["arsenic's chemical potential is against its layers as r²SCAN relaxed them, which lie much further apart than in grey arsenic", "every interface is clean and at 0 K; the search lets the outer 3 to 4 Å of each crystal mix, which for a reactive metal can take up most or all of the contact, as that may be only 11 Å thick", "the search is short and can miss the lowest arrangement, and the barriers have no image lowering or band bending", "the k-mesh is shifted to leave out the zone's centre, so states at a band's very edge aren't sampled; a negative barrier means that the Fermi level lies in the band, and its size is rough", "VASP supplied the band edges' small steps from the k-mesh to the true extrema, and the spin–orbit shift"], "caution": "Some of these results are doubtful; see the notes after them.", "electron_barrier_eV": 0.81, "hole_barrier_eV": 1.18, "hse06_band_gap_eV": 1.99, "interface_energy_J_per_m2": 2.57, "interface_energy_with_no_reservoir_J_per_m2": 2.86, "values_are": "means over the cells", "cells_without_a_result": 0, "barrier_standard_error_eV": 0.11, "barrier_standard_error_is": "from the difference between a cell's two interfaces", "chemical_potentials_against_the_elements_eV": {"Al": -0.63, "As": -0.63, "W": -0.23, "C": -0.23}, "cells": [{"contact_face": "(10-10)", "contact_strains_percent": [3.4, 0.1], "area_angstrom2": 68.4, "formula": "C41Al42As43W48", "electron_barrier_eV": 0.74, "hole_barrier_eV": 1.25, "interface_energy_J_per_m2": 2.44, "k_mesh": [6, 2, 1], "largest_force_eV_per_angstrom": 0.038, "relaxation_settled": true, "thickest_mixed_layer_angstrom": 0.0, "contact_atoms": 89, "contact_atoms_over_3.6_angstrom_from_the_semiconductors": 61, "structure_from_the_learned_potential": {"lattice_angstrom": [[0.0, 5.676, 0.0], [-12.041, 0.0, 0.0], [0.504, -0.017, 42.663]], "species": ["W", "W", "W", "W", "W", "W", "W", "W", "C", "C", "C", "C", "C", "C", "C", "C", "W", "W", "W", "W", "W", "W", "W", "W", "C", "As", "As", "As", "As", "Al", "Al", "Al", "Al", "Al", "Al", "As", "As", "As", "As", "As", "As", "Al", "Al", "Al", "Al", "Al", "Al", "As", "As", "As", "Al", "As", "Al", "As", "Al", "As", "Al", "As", "Al", "As", "Al", "As", "Al", "As", "Al", "As", "Al", "As", "Al", "As", "Al", "As", "Al", "As", "Al", "As", "Al", "As", "Al", "As", "Al", "As", "Al", "As", "Al", "As", "Al", "As", "Al", "As", "Al", "As", "As", "As", "Al", "As", "Al", "Al", "Al", "Al", "As", "As", "As", "Al", "As", "As", "Al", "Al", "Al", "As", "W", "W", "W", "W", "W", "W", "W", "W", "C", "C", "C", "C", "C", "C", "C", "C", "W", "W", "W", "W", "W", "W", "W", "W", "C", "C", "C", "C", "C", "C", "C", "C", "W", "W", "W", "W", "W", "W", "W", "W", "C", "C", "C", "C", "C", "C", "C", "C", "W", "W", "W", "W", "W", "W", "W", "W", "C", "C", "C", "C", "C", "C", "C", "C"], "cartesian_positions_angstrom": [[-2.007, 3.331, -18.475], [-2.007, 0.509, -18.471], [-8.025, 3.33, -18.477], [-8.025, 0.5, -18.471], [-11.033, 3.334, -18.454], [-5.02, 3.335, -18.457], [-11.035, 0.502, -18.452], [-5.018, 0.502, -18.454], [-0.501, 4.758, -17.677], [-3.513, 4.759, -17.677], [-9.532, 4.746, -17.651], [-6.52, 4.747, -17.652], [-9.538, 1.916, -17.649], [-6.514, 1.916, -17.65], [-0.5, 1.919, -17.64], [-3.514, 1.92, -17.641], [-9.501, 0.469, -16.024], [-6.548, 0.47, -16.023], [-9.449, 3.343, -16.014], [-6.598, 3.342, -16.014], [-0.575, 3.372, -16.0], [-3.433, 3.372, -16.0], [-0.573, 0.472, -15.991], [-3.432, 0.475, -15.992], [-2.004, 4.748, -15.413], [-10.998, 1.924, -14.43], [-5.049, 1.928, -14.43], [-2.001, 1.911, -14.378], [-8.026, 1.841, -14.325], [-4.99, 4.784, -14.278], [-11.053, 4.78, -14.277], [-8.021, 4.802, -14.181], [-1.998, 2.956, -12.109], [-10.084, 2.728, -12.03], [-5.948, 2.731, -12.025], [-4.078, 4.321, -12.014], [-11.957, 4.317, -12.011], [-8.016, 4.115, -11.872], [-2.003, 1.475, -10.108], [-10.022, 1.364, -10.02], [-6.024, 1.364, -10.019], [-0.008, 5.711, -10.009], [-3.998, 5.71, -10.009], [-8.024, 5.641, -9.979], [-2.004, 2.832, -8.032], [-10.042, 2.84, -8.022], [-6.007, 2.84, -8.022], [-3.998, 4.257, -8.038], [-0.01, 4.257, -8.038], [-8.024, 4.231, -8.0], [0.0, 0.0, -6.021], [-2.007, 1.419, -6.021], [-8.028, 0.0, -6.021], [-10.034, 1.419, -6.021], [-4.014, 0.0, -6.021], [-6.021, 1.419, -6.021], [-10.034, 2.838, -4.014], [0.0, 4.257, -4.014], [-6.021, 2.838, -4.014], [-8.028, 4.257, -4.014], [-2.007, 2.838, -4.014], [-4.014, 4.257, -4.014], [-8.028, 0.0, -2.007], [-10.034, 1.419, -2.007], [-4.014, 0.0, -2.007], [-6.021, 1.419, -2.007], [0.0, 0.0, -2.007], [-2.007, 1.419, -2.007], [-6.021, 2.838, 0.0], [-8.028, 4.257, 0.0], [-2.007, 2.838, 0.0], [-4.014, 4.257, 0.0], [-10.034, 2.838, 0.0], [-12.041, 4.257, 0.0], [-4.014, 0.0, 2.007], [-6.021, 1.419, 2.007], [0.0, 0.0, 2.007], [-2.007, 1.419, 2.007], [-8.028, 0.0, 2.007], [-10.034, 1.419, 2.007], [-2.007, 2.838, 4.014], [-4.014, 4.257, 4.014], [-10.034, 2.838, 4.014], [0.0, 4.257, 4.014], [-6.021, 2.838, 4.014], [-8.028, 4.257, 4.014], [0.0, 0.0, 6.021], [-2.007, 1.419, 6.021], [-8.028, 0.0, 6.021], [-10.034, 1.419, 6.021], [-4.014, 0.0, 6.021], [-6.021, 1.419, 6.021], [-3.997, 4.219, 7.976], [-8.051, 4.219, 7.975], [-6.024, 2.89, 7.963], [-0.003, 4.271, 8.112], [-10.055, 2.819, 8.053], [-1.993, 2.817, 8.055], [-4.058, 5.7, 9.876], [-7.996, 5.702, 9.874], [-6.025, 1.499, 9.935], [-9.986, 1.405, 10.081], [-2.066, 1.403, 10.084], [-12.047, 5.684, 10.16], [-7.286, 4.702, 12.032], [-4.776, 4.704, 12.035], [-6.022, 1.886, 12.357], [-9.218, 1.932, 12.416], [-2.828, 1.93, 12.42], [-12.042, 4.734, 12.455], [-7.545, 0.501, 14.149], [-4.496, 3.302, 14.152], [-4.499, 0.502, 14.149], [-7.551, 3.301, 14.151], [-10.582, 3.34, 14.23], [-1.461, 3.34, 14.23], [-1.456, 0.477, 14.233], [-10.587, 0.48, 14.233], [-6.021, 4.739, 14.935], [-9.071, 4.744, 14.961], [-2.97, 4.744, 14.962], [-12.042, 1.906, 15.005], [-6.021, 1.902, 14.982], [-2.997, 1.905, 15.0], [-9.045, 1.905, 15.001], [-12.041, 4.746, 15.132], [-6.019, 3.326, 16.63], [-6.019, 0.479, 16.631], [-3.008, 3.33, 16.653], [-9.029, 3.329, 16.654], [-9.03, 0.48, 16.655], [-3.007, 0.48, 16.656], [-12.039, 3.315, 16.697], [-12.039, 0.498, 16.699], [-10.527, 4.74, 17.519], [-7.522, 4.74, 17.477], [-4.515, 4.74, 17.477], [-1.51, 4.74, 17.519], [-10.525, 1.904, 17.511], [-7.522, 1.902, 17.481], [-4.515, 1.902, 17.481], [-1.512, 1.904, 17.511], [-1.506, 3.323, 19.186], [-10.528, 3.322, 19.186], [-7.52, 3.322, 19.164], [-4.514, 3.322, 19.164], [-1.506, 0.486, 19.186], [-10.528, 0.485, 19.186], [-7.52, 0.484, 19.164], [-4.514, 0.484, 19.164], [-12.037, 4.74, 20.018], [-9.022, 4.739, 20.007], [-6.018, 4.739, 19.996], [-3.013, 4.74, 20.007], [-12.037, 1.902, 20.017], [-9.023, 1.901, 20.007], [-6.017, 1.901, 19.997], [-3.013, 1.902, 20.007], [-3.012, 3.322, 21.682], [-12.035, 3.322, 21.688], [-9.024, 3.321, 21.684], [-6.016, 3.321, 21.678], [-3.012, 0.484, 21.682], [-12.035, 0.484, 21.688], [-9.025, 0.483, 21.683], [-6.016, 0.483, 21.677], [-1.504, 4.74, 22.514], [-10.528, 4.739, 22.513], [-7.52, 4.739, 22.506], [-4.517, 4.739, 22.508], [-1.504, 1.901, 22.509], [-10.531, 1.901, 22.518], [-7.52, 1.898, 22.507], [-4.514, 1.901, 22.513]]}, "structure_relaxed_in_r2scan": {"lattice_angstrom": [[0.0, 5.676, 0.0], [-12.041, 0.0, 0.0], [0.501, -0.04, 42.623]], "species": ["W", "W", "W", "W", "W", "W", "W", "W", "C", "C", "C", "C", "C", "C", "C", "C", "W", "W", "W", "W", "W", "W", "W", "W", "C", "As", "As", "As", "As", "Al", "Al", "Al", "Al", "Al", "Al", "As", "As", "As", "As", "As", "As", "Al", "Al", "Al", "Al", "Al", "Al", "As", "As", "As", "Al", "As", "Al", "As", "Al", "As", "Al", "As", "Al", "As", "Al", "As", "Al", "As", "Al", "As", "Al", "As", "Al", "As", "Al", "As", "Al", "As", "Al", "As", "Al", "As", "Al", "As", "Al", "As", "Al", "As", "Al", "As", "Al", "As", "Al", "As", "Al", "As", "As", "As", "Al", "As", "Al", "Al", "Al", "Al", "As", "As", "As", "Al", "As", "As", "Al", "Al", "Al", "As", "W", "W", "W", "W", "W", "W", "W", "W", "C", "C", "C", "C", "C", "C", "C", "C", "W", "W", "W", "W", "W", "W", "W", "W", "C", "C", "C", "C", "C", "C", "C", "C", "W", "W", "W", "W", "W", "W", "W", "W", "C", "C", "C", "C", "C", "C", "C", "C", "W", "W", "W", "W", "W", "W", "W", "W", "C", "C", "C", "C", "C", "C", "C", "C"], "cartesian_positions_angstrom": [[-2.007, 3.353, -18.478], [-2.007, 0.528, -18.48], [-8.026, 3.346, -18.51], [-8.026, 0.509, -18.5], [-11.034, 3.353, -18.478], [-5.02, 3.353, -18.479], [-11.037, 0.516, -18.478], [-5.017, 0.516, -18.479], [-0.496, 4.782, -17.68], [-3.518, 4.782, -17.681], [-9.532, 4.752, -17.661], [-6.521, 4.752, -17.661], [-9.548, 1.933, -17.632], [-6.505, 1.933, -17.632], [-0.485, 1.949, -17.621], [-3.529, 1.949, -17.621], [-9.461, 0.465, -16.044], [-6.592, 0.464, -16.044], [-9.384, 3.358, -16.021], [-6.669, 3.358, -16.021], [-0.536, 3.416, -15.998], [-3.478, 3.416, -15.998], [-0.548, 0.5, -16.017], [-3.465, 0.5, -16.016], [-2.007, 4.768, -15.477], [-10.97, 1.951, -14.422], [-5.084, 1.95, -14.421], [-2.007, 1.923, -14.413], [-8.027, 1.79, -14.258], [-5.016, 4.83, -14.257], [-11.039, 4.83, -14.258], [-8.027, 4.847, -14.092], [-2.006, 2.96, -12.155], [-10.109, 2.726, -12.019], [-5.946, 2.726, -12.018], [-4.083, 4.315, -12.014], [-11.972, 4.315, -12.014], [-8.028, 4.086, -11.826], [-2.006, 1.471, -10.13], [-10.032, 1.364, -10.007], [-6.022, 1.364, -10.006], [-0.012, 5.699, -10.016], [-4.002, 5.7, -10.015], [-8.027, 5.652, -9.975], [-2.007, 2.821, -8.052], [-10.046, 2.844, -8.029], [-6.008, 2.844, -8.029], [-3.996, 4.258, -8.028], [-0.018, 4.258, -8.028], [-8.027, 4.236, -7.991], [0.0, 0.0, -6.021], [-2.007, 1.419, -6.021], [-8.028, 0.0, -6.021], [-10.034, 1.419, -6.021], [-4.014, 0.0, -6.021], [-6.021, 1.419, -6.021], [-10.034, 2.838, -4.014], [0.0, 4.257, -4.014], [-6.021, 2.838, -4.014], [-8.028, 4.257, -4.014], [-2.007, 2.838, -4.014], [-4.014, 4.257, -4.014], [-8.028, 0.0, -2.007], [-10.034, 1.419, -2.007], [-4.014, 0.0, -2.007], [-6.021, 1.419, -2.007], [0.0, 0.0, -2.007], [-2.007, 1.419, -2.007], [-6.021, 2.838, 0.0], [-8.028, 4.257, 0.0], [-2.007, 2.838, 0.0], [-4.014, 4.257, 0.0], [-10.034, 2.838, 0.0], [-12.041, 4.257, 0.0], [-4.014, 0.0, 2.007], [-6.021, 1.419, 2.007], [0.0, 0.0, 2.007], [-2.007, 1.419, 2.007], [-8.028, 0.0, 2.007], [-10.034, 1.419, 2.007], [-2.007, 2.838, 4.014], [-4.014, 4.257, 4.014], [-10.034, 2.838, 4.014], [0.0, 4.257, 4.014], [-6.021, 2.838, 4.014], [-8.028, 4.257, 4.014], [0.0, 0.0, 6.021], [-2.007, 1.419, 6.021], [-8.028, 0.0, 6.021], [-10.034, 1.419, 6.021], [-4.014, 0.0, 6.021], [-6.021, 1.419, 6.021], [-3.994, 4.221, 7.969], [-8.048, 4.222, 7.969], [-6.021, 2.894, 7.965], [-0.0, 4.275, 8.105], [-10.052, 2.816, 8.066], [-1.99, 2.816, 8.065], [-4.055, 5.715, 9.868], [-7.987, 5.715, 9.868], [-6.021, 1.497, 9.926], [-9.982, 1.414, 10.096], [-2.06, 1.414, 10.096], [-12.042, 5.686, 10.173], [-7.274, 4.666, 11.994], [-4.767, 4.666, 11.994], [-6.021, 1.929, 12.362], [-9.233, 1.915, 12.434], [-2.808, 1.915, 12.433], [-12.041, 4.74, 12.49], [-7.536, 0.497, 14.161], [-4.506, 3.279, 14.17], [-4.505, 0.498, 14.16], [-7.535, 3.279, 14.17], [-10.56, 3.321, 14.219], [-1.481, 3.321, 14.218], [-1.479, 0.477, 14.223], [-10.562, 0.477, 14.223], [-6.021, 4.737, 14.933], [-9.056, 4.735, 14.942], [-2.985, 4.735, 14.941], [-12.042, 1.898, 14.972], [-6.021, 1.887, 14.981], [-3.013, 1.896, 14.97], [-9.028, 1.895, 14.971], [-12.042, 4.732, 15.062], [-6.02, 3.314, 16.639], [-6.02, 0.469, 16.638], [-3.011, 3.314, 16.649], [-9.031, 3.314, 16.649], [-9.032, 0.473, 16.649], [-3.01, 0.473, 16.648], [-12.042, 3.314, 16.683], [-12.042, 0.476, 16.685], [-10.54, 4.733, 17.493], [-7.529, 4.732, 17.463], [-4.512, 4.732, 17.462], [-1.503, 4.733, 17.494], [-10.528, 1.894, 17.487], [-7.524, 1.893, 17.468], [-4.517, 1.893, 17.468], [-1.515, 1.894, 17.488], [-1.51, 3.314, 19.16], [-10.534, 3.313, 19.159], [-7.524, 3.312, 19.143], [-4.515, 3.313, 19.143], [-1.51, 0.476, 19.161], [-10.533, 0.476, 19.159], [-7.524, 0.475, 19.143], [-4.516, 0.475, 19.143], [-12.042, 4.733, 19.982], [-9.028, 4.732, 19.972], [-6.018, 4.732, 19.966], [-3.015, 4.733, 19.975], [-12.042, 1.895, 19.982], [-9.027, 1.893, 19.975], [-6.019, 1.893, 19.968], [-3.016, 1.895, 19.978], [-3.012, 3.315, 21.652], [-12.043, 3.314, 21.655], [-9.032, 3.313, 21.646], [-6.017, 3.313, 21.642], [-3.012, 0.476, 21.653], [-12.043, 0.476, 21.655], [-9.031, 0.473, 21.647], [-6.018, 0.473, 21.643], [-1.507, 4.735, 22.477], [-10.537, 4.731, 22.474], [-7.524, 4.731, 22.458], [-4.515, 4.731, 22.472], [-1.507, 1.898, 22.478], [-10.534, 1.896, 22.479], [-7.524, 1.888, 22.464], [-4.517, 1.896, 22.476]]}}, {"contact_face": "(10-12)", "contact_strains_percent": [3.4, -1.9], "area_angstrom2": 68.4, "formula": "C36Al37As40W40", "electron_barrier_eV": 0.89, "hole_barrier_eV": 1.1, "interface_energy_J_per_m2": 2.69, "rough_electron_barriers_at_the_semiconductors_upper_and_lower_faces_from_the_field_in_its_middle_eV": [1.11, 0.67], "k_mesh": [6, 2, 1], "largest_force_eV_per_angstrom": 0.089, "relaxation_settled": true, "thickest_mixed_layer_angstrom": 0.0, "contact_atoms": 76, "contact_atoms_over_3.6_angstrom_from_the_semiconductors": 46, "structure_from_the_learned_potential": {"lattice_angstrom": [[0.0, 5.676, 0.0], [-12.041, 0.0, 0.0], [-5.277, 1.333, 37.325]], "species": ["W", "W", "W", "W", "C", "C", "C", "C", "W", "W", "W", "W", "C", "C", "C", "C", "W", "W", "W", "W", "As", "As", "As", "As", "As", "As", "Al", "Al", "Al", "Al", "Al", "Al", "As", "As", "As", "Al", "As", "Al", "As", "Al", "As", "Al", "As", "Al", "As", "Al", "As", "Al", "As", "Al", "As", "Al", "As", "Al", "As", "Al", "As", "Al", "As", "Al", "As", "Al", "As", "Al", "As", "Al", "As", "Al", "As", "Al", "As", "Al", "As", "Al", "As", "Al", "As", "As", "As", "As", "Al", "Al", "Al", "Al", "Al", "As", "Al", "As", "As", "As", "As", "As", "As", "Al", "Al", "Al", "Al", "W", "W", "W", "W", "C", "C", "C", "C", "W", "W", "W", "W", "C", "C", "C", "C", "W", "W", "W", "W", "C", "C", "C", "C", "W", "W", "W", "W", "C", "C", "C", "C", "W", "W", "W", "W", "C", "C", "C", "C", "W", "W", "W", "W", "C", "C", "C", "C", "W", "W", "W", "W", "C", "C", "C", "C"], "cartesian_positions_angstrom": [[-7.528, 0.728, -15.077], [-4.515, 0.729, -15.08], [-10.542, 0.746, -15.071], [-1.502, 0.747, -15.075], [-1.505, 2.887, -14.698], [-10.539, 2.886, -14.695], [-4.52, 2.852, -14.598], [-7.525, 2.851, -14.596], [-0.004, 4.287, -13.893], [-2.962, 4.266, -13.859], [-9.081, 4.263, -13.854], [-6.021, 4.258, -13.747], [-6.021, 0.705, -13.494], [-9.06, 0.706, -13.482], [-2.984, 0.709, -13.483], [-0.002, 0.763, -13.438], [-10.562, 2.117, -12.659], [-1.479, 2.118, -12.661], [-4.49, 1.913, -12.621], [-7.552, 1.911, -12.618], [-7.705, 4.227, -11.773], [-4.333, 4.228, -11.773], [0.004, 3.782, -11.431], [-6.013, 1.606, -10.268], [-10.007, 1.372, -10.147], [-2.019, 1.371, -10.147], [-7.961, 5.715, -9.918], [-4.065, 5.713, -9.915], [-12.035, 5.624, -9.872], [-1.998, 2.788, -8.09], [-10.033, 2.789, -8.09], [-6.016, 2.858, -8.071], [-8.024, 4.237, -7.989], [-4.007, 4.234, -7.987], [-12.035, 4.185, -7.929], [0.0, 0.0, -6.021], [-2.007, 1.419, -6.021], [-8.028, 0.0, -6.021], [-10.034, 1.419, -6.021], [-4.014, 0.0, -6.021], [-6.021, 1.419, -6.021], [-10.034, 2.838, -4.014], [0.0, 4.257, -4.014], [-6.021, 2.838, -4.014], [-8.028, 4.257, -4.014], [-2.007, 2.838, -4.014], [-4.014, 4.257, -4.014], [-8.028, 0.0, -2.007], [-10.034, 1.419, -2.007], [-4.014, 0.0, -2.007], [-6.021, 1.419, -2.007], [0.0, 0.0, -2.007], [-2.007, 1.419, -2.007], [-6.021, 2.838, 0.0], [-8.028, 4.257, 0.0], [-2.007, 2.838, 0.0], [-4.014, 4.257, 0.0], [-10.034, 2.838, 0.0], [-12.041, 4.257, 0.0], [-4.014, 0.0, 2.007], [-6.021, 1.419, 2.007], [0.0, 0.0, 2.007], [-2.007, 1.419, 2.007], [-8.028, 0.0, 2.007], [-10.034, 1.419, 2.007], [-2.007, 2.838, 4.014], [-4.014, 4.257, 4.014], [-10.034, 2.838, 4.014], [0.0, 4.257, 4.014], [-6.021, 2.838, 4.014], [-8.028, 4.257, 4.014], [0.0, 0.0, 6.021], [-2.007, 1.419, 6.021], [-8.028, 0.0, 6.021], [-10.034, 1.419, 6.021], [-4.014, 0.0, 6.021], [-6.021, 1.419, 6.021], [-4.024, 4.226, 7.991], [-12.046, 4.233, 8.016], [-8.04, 4.279, 8.106], [-2.006, 2.845, 8.003], [-6.064, 2.847, 8.022], [-10.02, 2.839, 8.027], [-3.999, 5.704, 9.912], [-0.084, 5.694, 9.964], [-10.073, 1.378, 9.975], [-8.015, 5.678, 10.174], [-5.995, 1.453, 10.028], [-2.043, 1.515, 10.054], [-3.768, 4.368, 12.054], [-0.757, 4.379, 12.078], [-6.76, 4.388, 12.132], [-9.812, 4.398, 12.194], [-0.834, 1.929, 12.438], [-9.822, 1.953, 12.435], [-6.732, 1.944, 12.444], [-3.748, 1.936, 12.486], [-8.276, 5.832, 13.589], [-11.336, 5.822, 13.616], [-5.25, 5.791, 13.626], [-2.274, 5.766, 13.645], [-2.271, 2.229, 14.044], [-5.268, 2.231, 14.052], [-11.309, 2.237, 14.067], [-8.292, 2.241, 14.062], [-6.788, 3.615, 14.744], [-0.763, 3.61, 14.761], [-9.797, 3.617, 14.749], [-3.774, 3.613, 14.767], [-9.795, 5.753, 15.215], [-6.786, 5.75, 15.219], [-0.765, 5.744, 15.244], [-3.772, 5.746, 15.249], [-2.267, 1.467, 16.062], [-5.282, 1.469, 16.056], [-8.293, 1.471, 16.053], [-11.299, 1.47, 16.064], [-2.266, 3.59, 16.463], [-8.291, 3.602, 16.452], [-5.28, 3.595, 16.454], [-11.299, 3.597, 16.465], [-3.773, 4.989, 17.285], [-6.787, 4.992, 17.274], [-9.797, 4.992, 17.281], [-0.762, 4.988, 17.29], [-0.761, 1.446, 17.71], [-3.772, 1.449, 17.7], [-6.786, 1.45, 17.694], [-9.796, 1.449, 17.704], [-5.28, 2.847, 18.521], [-8.293, 2.847, 18.524], [-11.299, 2.845, 18.536], [-2.265, 2.844, 18.531], [-2.266, 4.97, 18.938], [-5.279, 4.973, 18.922], [-8.291, 4.972, 18.93], [-11.298, 4.968, 18.949], [-6.786, 0.701, 19.754], [-9.797, 0.69, 19.771], [-0.761, 0.689, 19.775], [-3.773, 0.7, 19.758], [-3.771, 2.832, 20.172], [-6.787, 2.833, 20.168], [-9.796, 2.829, 20.187], [-0.759, 2.828, 20.19], [-8.291, 4.224, 21.005], [-11.3, 4.215, 21.039], [-2.268, 4.223, 21.009], [-5.28, 4.23, 20.988], [-5.279, 0.691, 21.364], [-8.293, 0.671, 21.392], [-11.298, 0.65, 21.432], [-2.264, 0.67, 21.396]]}, "structure_relaxed_in_r2scan": {"lattice_angstrom": [[0.0, 5.676, 0.0], [-12.041, 0.0, 0.0], [-5.254, 1.324, 37.279]], "species": ["W", "W", "W", "W", "C", "C", "C", "C", "W", "W", "W", "W", "C", "C", "C", "C", "W", "W", "W", "W", "As", "As", "As", "As", "As", "As", "Al", "Al", "Al", "Al", "Al", "Al", "As", "As", "As", "Al", "As", "Al", "As", "Al", "As", "Al", "As", "Al", "As", "Al", "As", "Al", "As", "Al", "As", "Al", "As", "Al", "As", "Al", "As", "Al", "As", "Al", "As", "Al", "As", "Al", "As", "Al", "As", "Al", "As", "Al", "As", "Al", "As", "Al", "As", "Al", "As", "As", "As", "As", "Al", "Al", "Al", "Al", "Al", "As", "Al", "As", "As", "As", "As", "As", "As", "Al", "Al", "Al", "Al", "W", "W", "W", "W", "C", "C", "C", "C", "W", "W", "W", "W", "C", "C", "C", "C", "W", "W", "W", "W", "C", "C", "C", "C", "W", "W", "W", "W", "C", "C", "C", "C", "W", "W", "W", "W", "C", "C", "C", "C", "W", "W", "W", "W", "C", "C", "C", "C", "W", "W", "W", "W", "C", "C", "C", "C"], "cartesian_positions_angstrom": [[-7.524, 0.739, -15.099], [-4.514, 0.738, -15.102], [-10.532, 0.76, -15.094], [-1.509, 0.758, -15.098], [-1.49, 2.91, -14.676], [-10.549, 2.912, -14.678], [-4.51, 2.881, -14.592], [-7.528, 2.881, -14.59], [0.004, 4.292, -13.914], [-2.975, 4.285, -13.85], [-9.065, 4.285, -13.848], [-6.02, 4.261, -13.754], [-6.019, 0.755, -13.53], [-9.072, 0.752, -13.512], [-2.967, 0.752, -13.515], [0.002, 0.787, -13.471], [-10.604, 2.133, -12.686], [-1.436, 2.123, -12.688], [-4.48, 1.901, -12.672], [-7.559, 1.9, -12.67], [-7.712, 4.206, -11.745], [-4.33, 4.208, -11.748], [-0.012, 3.743, -11.403], [-6.022, 1.555, -10.26], [-9.965, 1.4, -10.18], [-2.082, 1.401, -10.179], [-7.957, 5.696, -9.888], [-4.088, 5.696, -9.889], [-12.044, 5.673, -9.94], [-1.998, 2.793, -8.091], [-10.045, 2.792, -8.091], [-6.021, 2.824, -8.079], [-8.027, 4.218, -7.971], [-4.015, 4.218, -7.971], [-12.042, 4.23, -7.967], [0.0, 0.0, -6.021], [-2.007, 1.419, -6.021], [-8.028, 0.0, -6.021], [-10.034, 1.419, -6.021], [-4.014, 0.0, -6.021], [-6.021, 1.419, -6.021], [-10.034, 2.838, -4.014], [0.0, 4.257, -4.014], [-6.021, 2.838, -4.014], [-8.028, 4.257, -4.014], [-2.007, 2.838, -4.014], [-4.014, 4.257, -4.014], [-8.028, 0.0, -2.007], [-10.034, 1.419, -2.007], [-4.014, 0.0, -2.007], [-6.021, 1.419, -2.007], [0.0, 0.0, -2.007], [-2.007, 1.419, -2.007], [-6.021, 2.838, 0.0], [-8.028, 4.257, 0.0], [-2.007, 2.838, 0.0], [-4.014, 4.257, 0.0], [-10.034, 2.838, 0.0], [-12.041, 4.257, 0.0], [-4.014, 0.0, 2.007], [-6.021, 1.419, 2.007], [0.0, 0.0, 2.007], [-2.007, 1.419, 2.007], [-8.028, 0.0, 2.007], [-10.034, 1.419, 2.007], [-2.007, 2.838, 4.014], [-4.014, 4.257, 4.014], [-10.034, 2.838, 4.014], [0.0, 4.257, 4.014], [-6.021, 2.838, 4.014], [-8.028, 4.257, 4.014], [0.0, 0.0, 6.021], [-2.007, 1.419, 6.021], [-8.028, 0.0, 6.021], [-10.034, 1.419, 6.021], [-4.014, 0.0, 6.021], [-6.021, 1.419, 6.021], [-4.065, 4.196, 7.945], [-12.076, 4.198, 7.954], [-8.07, 4.347, 8.202], [-2.049, 2.829, 8.012], [-6.123, 2.849, 8.068], [-10.016, 2.852, 8.056], [-4.019, 5.699, 9.824], [-0.185, 5.702, 9.832], [-10.216, 1.394, 10.031], [-8.134, 5.743, 10.461], [-6.007, 1.412, 10.08], [-2.104, 1.531, 10.088], [-3.682, 4.4, 11.935], [-0.724, 4.407, 11.917], [-6.674, 4.368, 12.097], [-9.823, 4.376, 12.126], [-0.746, 2.048, 12.535], [-9.749, 1.974, 12.499], [-6.773, 1.98, 12.506], [-3.719, 2.047, 12.544], [-8.251, 5.822, 13.552], [-11.321, 5.802, 13.634], [-5.195, 5.794, 13.618], [-2.223, 5.8, 13.628], [-2.23, 2.237, 14.025], [-5.227, 2.229, 14.015], [-11.287, 2.235, 14.033], [-8.257, 2.236, 14.084], [-6.75, 3.606, 14.753], [-0.727, 3.612, 14.801], [-9.77, 3.606, 14.754], [-3.738, 3.614, 14.789], [-9.768, 5.755, 15.183], [-6.748, 5.749, 15.172], [-0.731, 5.742, 15.215], [-3.736, 5.741, 15.202], [-2.234, 1.477, 16.049], [-5.245, 1.475, 16.029], [-8.259, 1.468, 16.031], [-11.271, 1.476, 16.044], [-2.237, 3.596, 16.447], [-8.259, 3.612, 16.421], [-5.244, 3.602, 16.429], [-11.274, 3.605, 16.443], [-3.742, 4.995, 17.266], [-6.754, 4.993, 17.244], [-9.769, 4.991, 17.254], [-0.734, 4.993, 17.277], [-0.732, 1.455, 17.682], [-3.745, 1.454, 17.668], [-6.753, 1.457, 17.664], [-9.769, 1.457, 17.678], [-5.252, 2.847, 18.486], [-8.264, 2.85, 18.488], [-11.27, 2.847, 18.505], [-2.237, 2.847, 18.504], [-2.238, 4.976, 18.909], [-5.253, 4.984, 18.891], [-8.265, 4.98, 18.901], [-11.27, 4.974, 18.914], [-6.761, 0.696, 19.71], [-9.769, 0.688, 19.728], [-0.733, 0.689, 19.738], [-3.744, 0.698, 19.72], [-3.746, 2.84, 20.13], [-6.761, 2.841, 20.127], [-9.769, 2.834, 20.151], [-0.732, 2.834, 20.153], [-8.26, 4.23, 20.964], [-11.271, 4.226, 20.993], [-2.245, 4.23, 20.97], [-5.254, 4.234, 20.944], [-5.254, 0.694, 21.328], [-8.271, 0.669, 21.362], [-11.272, 0.654, 21.398], [-2.235, 0.669, 21.365]]}}], "notes_on_the_results": {"notes": ["in cell 2 the two interfaces together are rich in the semiconductor's anions, as the search could choose among a face's endings and add atoms; a real contact with fewer to draw on could have another barrier", "the search could add or remove atoms at the chemical potentials given, as if from a reservoir, and the interface energy includes what that gained; had the two crystals been their only source, with pure elements left over, the same cells would give 2.86 J/m², or less if those elements reacted in turn"]}, "run_times": ["structure search with the learned potential PET-MAD, 8 runs (109 to 216 atoms): 727 to 1,417 s each on 16 vCPUs (AMD EPYC).", "r²SCAN relaxation in our DFT code, 2 runs (153 to 174 atoms): 250 to 577 s each on 16 vCPUs (AMD EPYC).", "r²SCAN single point in our DFT code (174 atoms): 884 s on 16 vCPUs (AMD EPYC).", "r²SCAN single point in our DFT code (153 atoms): 169 s on 16 vCPUs (AMD EPYC)."]}